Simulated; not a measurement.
{"material": "amorphous Ca₂Nb₂O₇ on Si", "family": "amorphous insulators on silicon, germanium and other cubic channels", "design": {"channel": "Si", "host": "Ca", "guest": "Nb", "share": 0.5, "nitrogen": 0}, "what": "one periodic stack of amorphous Ca₂Nb₂O₇ and Si(001), with two interfaces", "formula": "Ca20Nb20O86Si88", "method": "A stack is periodic, with two abrupt interfaces on Si(001), and has no native oxide, interlayer, hydrogen or fixed charge. The insulator has just enough extra anions to take the electrons of the faces' cut bonds. The insulator was melted and quenched between the faces by the learned potential PET-MAD, with every mass set to 25 u, under restraints that keep the channel whole, its back bonds free of anions, the anions apart and the film unpolarised. Then r²SCAN relaxed it for up to about eight steps at one k-point, with the channel's inner planes held, and lined up the two sides by the potentials at their atoms. The insulator's edges are medians over 6 cells of the glass alone, which PET-MAD quenched and r²SCAN relaxed. They are from PBE0 with 1/ε∞ of exact exchange, in one snapshot of PET-MAD's zero-point and 300 K vibrations. The channel's edges are HSE06's at r²SCAN's lattice, with the valence edge raised as spin–orbit coupling raises r²SCAN's. The code is our DFT code, but for the channel's lattice and spin–orbit shift and the glass's ε∞, which are VASP's.", "check_against_measurements": {"summary": "This method failed its check, against internal photoemission from one group on 12 channels and photoemission from seven groups on silicon. Between channels, a change in the insulator's conduction edge over the channel's valence edge was 0.68 eV off (root mean square), where 0.5 was allowed and predicting no change gives 0.70. A change of insulator was 0.69 eV off for electrons, against 0.64, and 0.87 for holes, against 0.92. Without silica, both were about twice as far off as predicting no change. Against internal photoemission, the conduction edges of insulators other than silica lay 0.5 eV too low on silicon, on average, and 0.5 eV too high on germanium. Barriers for holes were 0.7 eV too high on average, and Al₂O₃'s and HfO₂'s on silicon 0.9 to 2.3 eV too high. Nine of the alloy channels weren't compared, SiGe among them. The channel's gap, which the barrier for electrons subtracts, is unchecked, as are the density, the permittivity and the bonds.", "properties": {}}, "caveats": ["The potential feels no long-range field, and it sets where the ions near the interface end up, and so the interface's dipole. Melting eight pairs again in r²SCAN moved their mean barriers by up to 0.7 eV, and the standard errors leave that out.", "A stack has a gap if r²SCAN gives it over 0.3 eV at its one k-point. The others are averaged in, and the mean is unsound if they are the majority.", "By our own rule, a cell is partly crystallised if its cations' strongest Bragg peak is over half a perfect crystal's. Glassy ones have 0.15 to 0.4 of it, and some lie between.", "The hybrid's gaps of these glasses can miss those of real films by about 2 eV either way. Silica's is 9.9 eV against a measured 8.9 (Afanas'ev and Stesmans, 2000)."], "this_stack": {"electron_barrier_ev": 0.805, "hole_barrier_ev": 4.08, "r2scan_gap_at_one_k_point_ev": 0.43}, "mean_of_all_stacks": {"electron_barrier_ev": 1.022, "hole_barrier_ev": 3.863, "percent_with_a_gap": 80.0}, "partly_crystallised": false, "strongest_bragg_peak_of_the_cations": 0.325, "mean_atom_of_the_channel_faces": {"bonds_to_insulator_anions": 2.0, "bonds_to_insulator_cations": 0.0, "bonds_along_the_face": 0.0, "share_with_under_four_bonds": 0.0}, "largest_force_left_ev_angstrom": 0.098, "quench_ps": 14.1, "structure_from_learned_potential": {"lattice_angstrom": [[10.88, 0.0, 0.0], [0.0, 10.88, 0.0], [0.0, 0.0, 32.764]], "sites_fractional": [["Si", 0.0239, 0.0067, 0.4198], ["Si", 0.2199, 0.2355, 0.4203], ["Si", 0.0219, 0.5226, 0.4212], ["Si", 0.2403, 0.7298, 0.4169], ["Si", 0.5291, 0.0219, 0.4163], ["Si", 0.7404, 0.2237, 0.4168], ["Si", 0.517, 0.5222, 0.4126], ["Si", 0.7159, 0.7365, 0.4185], ["Si", 0.1181, 0.3746, 0.3755], ["Si", 0.3742, 0.1301, 0.3794], ["Si", 0.1314, 0.8734, 0.3757], ["Si", 0.3761, 0.6273, 0.3717], ["Si", 0.6296, 0.371, 0.3763], ["Si", 0.8788, 0.1136, 0.3755], ["Si", 0.622, 0.875, 0.3726], ["Si", 0.8744, 0.6317, 0.3801], ["Si", 0.9965, 0.2477, 0.3332], ["Si", 0.2544, 0.0022, 0.3343], ["Si", 0.9993, 0.7512, 0.3345], ["Si", 0.2479, 0.4972, 0.3328], ["Si", 0.4986, 0.2514, 0.3342], ["Si", 0.7513, 0.9975, 0.3322], ["Si", 0.4984, 0.7523, 0.3308], ["Si", 0.7546, 0.5012, 0.335], ["Si", 0.125, 0.125, 0.2906], ["Si", 0.375, 0.375, 0.2906], ["Si", 0.125, 0.625, 0.2906], ["Si", 0.375, 0.875, 0.2906], ["Si", 0.625, 0.125, 0.2906], ["Si", 0.875, 0.375, 0.2906], ["Si", 0.625, 0.625, 0.2906], ["Si", 0.875, 0.875, 0.2906], ["Si", 0.0, 0.0, 0.249], ["Si", 0.25, 0.25, 0.249], ["Si", 0.0, 0.5, 0.249], ["Si", 0.25, 0.75, 0.249], ["Si", 0.5, 0.0, 0.249], ["Si", 0.75, 0.25, 0.249], ["Si", 0.5, 0.5, 0.249], ["Si", 0.75, 0.75, 0.249], ["Si", 0.125, 0.375, 0.2075], ["Si", 0.375, 0.125, 0.2075], ["Si", 0.125, 0.875, 0.2075], ["Si", 0.375, 0.625, 0.2075], ["Si", 0.625, 0.375, 0.2075], ["Si", 0.875, 0.125, 0.2075], ["Si", 0.625, 0.875, 0.2075], ["Si", 0.875, 0.625, 0.2075], ["Si", 0.0, 0.25, 0.166], ["Si", 0.25, 0.0, 0.166], ["Si", 0.0, 0.75, 0.166], ["Si", 0.25, 0.5, 0.166], ["Si", 0.5, 0.25, 0.166], ["Si", 0.75, 0.0, 0.166], ["Si", 0.5, 0.75, 0.166], ["Si", 0.75, 0.5, 0.166], ["Si", 0.125, 0.125, 0.1245], ["Si", 0.375, 0.375, 0.1245], ["Si", 0.125, 0.625, 0.1245], ["Si", 0.375, 0.875, 0.1245], ["Si", 0.625, 0.125, 0.1245], ["Si", 0.875, 0.375, 0.1245], ["Si", 0.625, 0.625, 0.1245], ["Si", 0.875, 0.875, 0.1245], ["Si", 0.9969, 0.003, 0.0837], ["Si", 0.2501, 0.25, 0.0819], ["Si", 0.9907, 0.5085, 0.0834], ["Si", 0.2524, 0.7464, 0.0846], ["Si", 0.4985, 0.0003, 0.0821], ["Si", 0.7469, 0.2512, 0.0825], ["Si", 0.5, 0.4973, 0.082], ["Si", 0.7468, 0.7513, 0.081], ["Si", 0.1144, 0.3777, 0.0455], ["Si", 0.3755, 0.125, 0.0388], ["Si", 0.1258, 0.8743, 0.0464], ["Si", 0.3704, 0.6181, 0.0416], ["Si", 0.6208, 0.3723, 0.0385], ["Si", 0.8676, 0.1212, 0.0414], ["Si", 0.6159, 0.8695, 0.0393], ["Si", 0.8685, 0.6308, 0.0369], ["Si", 0.9738, 0.2755, 0.0038], ["Si", 0.2642, 0.9746, 0.0028], ["Si", 0.025, 0.7415, 0.0007], ["Si", 0.2151, 0.5154, 0.003], ["Si", 0.5246, 0.2196, 0.9955], ["Si", 0.7289, 0.0058, 0.9982], ["Si", 0.47, 0.7589, 0.9977], ["Si", 0.7612, 0.4803, 0.9963], ["O", 0.7406, 0.5894, 0.7359], ["O", 0.3301, 0.6341, 0.8899], ["Ca", 0.2193, 0.8149, 0.9275], ["O", 0.4973, 0.6821, 0.5061], ["Nb", 0.0564, 0.0377, 0.8432], ["O", 0.1846, 0.9727, 0.7975], ["O", 0.6691, 0.5285, 0.5463], ["Ca", 0.8254, 0.9059, 0.5058], ["O", 0.9475, 0.0965, 0.7982], ["O", 0.627, 0.6162, 0.4274], ["O", 0.9536, 0.7142, 0.5177], ["O", 0.2116, 0.1354, 0.5928], ["O", 0.6176, 0.8334, 0.7669], ["Nb", 0.5515, 0.4532, 0.8268], ["O", 0.4743, 0.1026, 0.6074], ["Ca", 0.5316, 0.7195, 0.8836], ["O", 0.1876, 0.2635, 0.7749], ["O", 0.2, 0.9567, 0.872], ["O", 0.5493, 0.6199, 0.8129], ["Ca", 0.0142, 0.2625, 0.4829], ["O", 0.9926, 0.9449, 0.4632], ["Ca", 0.7486, 0.6902, 0.7957], ["O", 0.1293, 0.6351, 0.991], ["O", 0.5977, 0.3959, 0.7705], ["O", 0.8708, 0.379, 0.992], ["O", 0.9425, 0.5479, 0.5879], ["O", 0.2811, 0.183, 0.682], ["Nb", 0.5399, 0.5095, 0.5112], ["O", 0.1133, 0.911, 0.5718], ["O", 0.4451, 0.492, 0.4546], ["O", 0.0018, 0.4776, 0.4687], ["O", 0.4278, 0.9905, 0.781], ["O", 0.4064, 0.4534, 0.5386], ["O", 0.1128, 0.1284, 0.4314], ["Ca", 0.9228, 0.962, 0.6725], ["O", 0.4121, 0.8322, 0.842], ["O", 0.7538, 0.6874, 0.8758], ["O", 0.5635, 0.5101, 0.8849], ["O", 0.0138, 0.81, 0.957], ["O", 0.3756, 0.4256, 0.8191], ["Nb", 0.4878, 0.8538, 0.5058], ["O", 0.5426, 0.0418, 0.7048], ["Ca", 0.4195, 0.7517, 0.7767], ["Ca", 0.49, 0.2, 0.6659], ["O", 0.7281, 0.8072, 0.4604], ["O", 0.1478, 0.9393, 0.6609], ["O", 0.9144, 0.4741, 0.9031], ["Ca", 0.7659, 0.4336, 0.599], ["O", 0.8011, 0.259, 0.6428], ["Nb", 0.6913, 0.4249, 0.7241], ["O", 0.0659, 0.6515, 0.6782], ["Ca", 0.6709, 0.0632, 0.5832], ["O", 0.0898, 0.6966, 0.8828], ["Ca", 0.256, 0.5009, 0.4828], ["Nb", 0.84, 0.128, 0.7558], ["O", 0.2823, 0.7689, 0.462], ["Ca", 0.4416, 0.4906, 0.9396], ["Nb", 0.7335, 0.2755, 0.5177], ["Nb", 0.2021, 0.6118, 0.8541], ["O", 0.8135, 0.295, 0.7304], ["O", 0.739, 0.458, 0.8367], ["Ca", 0.418, 0.259, 0.5657], ["O", 0.3593, 0.8613, 0.988], ["Ca", 0.9108, 0.8035, 0.8969], ["O", 0.7967, 0.9497, 0.9598], ["Nb", 0.4419, 0.211, 0.8915], ["O", 0.8146, 0.2681, 0.4574], ["Ca", 0.1399, 0.8439, 0.5061], ["Nb", 0.0304, 0.0539, 0.5836], ["Nb", 0.0802, 0.8077, 0.7768], ["Nb", 0.903, 0.6344, 0.7031], ["Nb", 0.586, 0.9981, 0.7556], ["O", 0.9757, 0.1523, 0.7127], ["O", 0.0318, 0.2285, 0.9617], ["O", 0.963, 0.6778, 0.7584], ["O", 0.5, 0.6984, 0.954], ["O", 0.1093, 0.1985, 0.8548], ["O", 0.7526, 0.1092, 0.5201], ["O", 0.2497, 0.452, 0.9606], ["O", 0.2941, 0.3652, 0.6155], ["O", 0.6494, 0.2756, 0.5693], ["O", 0.8755, 0.3749, 0.5328], ["Ca", 0.1536, 0.5426, 0.6122], ["O", 0.5969, 0.3449, 0.4911], ["O", 0.6807, 0.1274, 0.7823], ["O", 0.9573, 0.0031, 0.8862], ["O", 0.0425, 0.9006, 0.7321], ["O", 0.634, 0.1224, 0.4299], ["O", 0.3507, 0.8938, 0.5352], ["O", 0.7051, 0.5094, 0.9511], ["O", 0.6137, 0.9031, 0.5386], ["O", 0.306, 0.3101, 0.893], ["O", 0.0768, 0.3767, 0.6572], ["O", 0.2623, 0.7865, 0.7301], ["Nb", 0.9705, 0.5524, 0.5319], ["O", 0.876, 0.9966, 0.6026], ["Ca", 0.101, 0.3594, 0.9146], ["O", 0.4372, 0.0362, 0.8872], ["Nb", 0.1962, 0.2447, 0.638], ["O", 0.3532, 0.1699, 0.8325], ["O", 0.8383, 0.763, 0.6791], ["O", 0.4821, 0.9578, 0.4583], ["O", 0.1387, 0.5394, 0.54], ["O", 0.1426, 0.6146, 0.4281], ["Nb", 0.342, 0.9834, 0.8368], ["Ca", 0.9909, 0.0291, 0.9544], ["Ca", 0.176, 0.0822, 0.7341], ["O", 0.1438, 0.4487, 0.849], ["O", 0.0069, 0.1263, 0.5353], ["O", 0.9821, 0.8518, 0.8203], ["O", 0.5905, 0.3901, 0.6826], ["O", 0.8581, 0.4715, 0.681], ["O", 0.5576, 0.2837, 0.86], ["O", 0.0237, 0.1649, 0.6371], ["Ca", 0.3149, 0.9496, 0.6001], ["O", 0.211, 0.6975, 0.8034], ["O", 0.2805, 0.727, 0.637], ["Nb", 0.7602, 0.5185, 0.8907], ["O", 0.1965, 0.0042, 0.9608], ["Nb", 0.9299, 0.2879, 0.6747], ["Nb", 0.1875, 0.7841, 0.6786], ["Nb", 0.2402, 0.3048, 0.8241], ["O", 0.6274, 0.1138, 0.9872], ["O", 0.7864, 0.9939, 0.7284], ["O", 0.4859, 0.2642, 0.949], ["O", 0.2284, 0.3024, 0.4644]]}, "structure_after_r2scan": {"lattice_angstrom": [[10.88, 0.0, 0.0], [0.0, 10.88, 0.0], [0.0, 0.0, 32.764]], "sites_fractional": [["Si", 0.025, 0.0079, 0.4171], ["Si", 0.2187, 0.2381, 0.4177], ["Si", 0.0205, 0.5209, 0.4182], ["Si", 0.24, 0.7259, 0.4146], ["Si", 0.5283, 0.0229, 0.4144], ["Si", 0.7383, 0.2254, 0.4152], ["Si", 0.5204, 0.5213, 0.4098], ["Si", 0.7144, 0.739, 0.417], ["Si", 0.1158, 0.3739, 0.3736], ["Si", 0.3738, 0.1313, 0.3786], ["Si", 0.1327, 0.8729, 0.3747], ["Si", 0.377, 0.6259, 0.3705], ["Si", 0.6301, 0.3705, 0.3745], ["Si", 0.8778, 0.1145, 0.375], ["Si", 0.6205, 0.8759, 0.3715], ["Si", 0.874, 0.6339, 0.3795], ["Si", 0.9956, 0.2461, 0.3321], ["Si", 0.255, 0.0026, 0.3336], ["Si", 0.9997, 0.7509, 0.3338], ["Si", 0.2472, 0.4968, 0.332], ["Si", 0.4986, 0.2508, 0.3333], ["Si", 0.7511, 0.9977, 0.3316], ["Si", 0.4987, 0.7522, 0.33], ["Si", 0.7548, 0.5026, 0.3342], ["Si", 0.125, 0.125, 0.2906], ["Si", 0.375, 0.375, 0.2906], ["Si", 0.125, 0.625, 0.2906], ["Si", 0.375, 0.875, 0.2906], ["Si", 0.625, 0.125, 0.2906], ["Si", 0.875, 0.375, 0.2906], ["Si", 0.625, 0.625, 0.2906], ["Si", 0.875, 0.875, 0.2906], ["Si", 0.0, 0.0, 0.249], ["Si", 0.25, 0.25, 0.249], ["Si", 0.0, 0.5, 0.249], ["Si", 0.25, 0.75, 0.249], ["Si", 0.5, 0.0, 0.249], ["Si", 0.75, 0.25, 0.249], ["Si", 0.5, 0.5, 0.249], ["Si", 0.75, 0.75, 0.249], ["Si", 0.125, 0.375, 0.2075], ["Si", 0.375, 0.125, 0.2075], ["Si", 0.125, 0.875, 0.2075], ["Si", 0.375, 0.625, 0.2075], ["Si", 0.625, 0.375, 0.2075], ["Si", 0.875, 0.125, 0.2075], ["Si", 0.625, 0.875, 0.2075], ["Si", 0.875, 0.625, 0.2075], ["Si", 0.0, 0.25, 0.166], ["Si", 0.25, 0.0, 0.166], ["Si", 0.0, 0.75, 0.166], ["Si", 0.25, 0.5, 0.166], ["Si", 0.5, 0.25, 0.166], ["Si", 0.75, 0.0, 0.166], ["Si", 0.5, 0.75, 0.166], ["Si", 0.75, 0.5, 0.166], ["Si", 0.125, 0.125, 0.1245], ["Si", 0.375, 0.375, 0.1245], ["Si", 0.125, 0.625, 0.1245], ["Si", 0.375, 0.875, 0.1245], ["Si", 0.625, 0.125, 0.1245], ["Si", 0.875, 0.375, 0.1245], ["Si", 0.625, 0.625, 0.1245], ["Si", 0.875, 0.875, 0.1245], ["Si", 0.999, 0.0018, 0.0833], ["Si", 0.2516, 0.2498, 0.0815], ["Si", 0.9937, 0.5064, 0.0832], ["Si", 0.2544, 0.7459, 0.0849], ["Si", 0.5008, 0.9995, 0.0818], ["Si", 0.7499, 0.2492, 0.0821], ["Si", 0.5013, 0.4968, 0.082], ["Si", 0.7485, 0.7507, 0.0809], ["Si", 0.1202, 0.3802, 0.0442], ["Si", 0.3796, 0.126, 0.0382], ["Si", 0.1318, 0.8757, 0.0463], ["Si", 0.3753, 0.6214, 0.0415], ["Si", 0.6242, 0.3724, 0.0385], ["Si", 0.8736, 0.1222, 0.04], ["Si", 0.6214, 0.8719, 0.0384], ["Si", 0.8727, 0.6302, 0.0368], ["Si", 0.9794, 0.2796, 0.0026], ["Si", 0.2704, 0.9755, 0.002], ["Si", 0.0324, 0.7403, 0.0022], ["Si", 0.2235, 0.5195, 0.0023], ["Si", 0.532, 0.2187, 0.9958], ["Si", 0.7345, 0.0074, 0.9967], ["Si", 0.4753, 0.7626, 0.9978], ["Si", 0.7662, 0.4788, 0.9968], ["O", 0.775, 0.5947, 0.7359], ["O", 0.3275, 0.659, 0.8893], ["Ca", 0.2157, 0.8186, 0.9284], ["O", 0.5149, 0.6822, 0.5041], ["Nb", 0.0765, 0.0341, 0.8437], ["O", 0.2123, 0.9808, 0.7952], ["O", 0.6923, 0.5084, 0.5356], ["Ca", 0.8312, 0.9056, 0.503], ["O", 0.9772, 0.1068, 0.7965], ["O", 0.6292, 0.6153, 0.4253], ["O", 0.9542, 0.712, 0.5142], ["O", 0.2275, 0.1307, 0.5911], ["O", 0.6393, 0.8378, 0.7654], ["Nb", 0.5645, 0.46, 0.8272], ["O", 0.4915, 0.1066, 0.6061], ["Ca", 0.5339, 0.7262, 0.8854], ["O", 0.2029, 0.2806, 0.775], ["O", 0.2213, 0.9561, 0.8696], ["O", 0.5621, 0.6244, 0.8108], ["Ca", 0.0146, 0.2585, 0.4816], ["O", 0.9948, 0.946, 0.4608], ["Ca", 0.7602, 0.6928, 0.797], ["O", 0.1348, 0.6359, 0.9878], ["O", 0.6182, 0.4071, 0.7693], ["O", 0.8729, 0.377, 0.9885], ["O", 0.9453, 0.5463, 0.5848], ["O", 0.3016, 0.1865, 0.6803], ["Nb", 0.5447, 0.507, 0.5071], ["O", 0.1292, 0.9051, 0.5688], ["O", 0.4529, 0.4868, 0.4528], ["O", 0.9977, 0.4779, 0.4659], ["O", 0.455, 0.0042, 0.7798], ["O", 0.4148, 0.4647, 0.538], ["O", 0.1132, 0.1296, 0.4289], ["Ca", 0.9426, 0.9688, 0.6718], ["O", 0.442, 0.8437, 0.8383], ["O", 0.7574, 0.6938, 0.8777], ["O", 0.5658, 0.5179, 0.884], ["O", 0.0169, 0.8152, 0.9595], ["O", 0.3934, 0.427, 0.8175], ["Nb", 0.5061, 0.8545, 0.5035], ["O", 0.5699, 0.0479, 0.7034], ["Ca", 0.4373, 0.7585, 0.7748], ["Ca", 0.511, 0.2051, 0.6643], ["O", 0.7181, 0.8115, 0.4594], ["O", 0.1565, 0.9388, 0.6539], ["O", 0.9246, 0.4867, 0.9033], ["Ca", 0.772, 0.4372, 0.598], ["O", 0.8193, 0.263, 0.6415], ["Nb", 0.7146, 0.4328, 0.7238], ["O", 0.0921, 0.6576, 0.6707], ["Ca", 0.6901, 0.0656, 0.583], ["O", 0.082, 0.7096, 0.8807], ["Ca", 0.2589, 0.5049, 0.48], ["Nb", 0.8639, 0.1351, 0.7561], ["O", 0.2826, 0.757, 0.4606], ["Ca", 0.465, 0.493, 0.9445], ["Nb", 0.7376, 0.2814, 0.517], ["Nb", 0.2007, 0.6279, 0.8543], ["O", 0.8315, 0.2997, 0.7292], ["O", 0.7505, 0.4679, 0.8376], ["Ca", 0.4448, 0.2636, 0.5617], ["O", 0.3642, 0.8625, 0.9854], ["Ca", 0.8898, 0.8215, 0.9079], ["O", 0.7996, 0.9536, 0.9564], ["Nb", 0.4571, 0.2167, 0.8918], ["O", 0.8072, 0.2769, 0.4561], ["Ca", 0.1485, 0.8483, 0.5029], ["Nb", 0.0502, 0.0488, 0.5824], ["Nb", 0.1098, 0.8226, 0.7725], ["Nb", 0.9315, 0.639, 0.7005], ["Nb", 0.613, 0.004, 0.7542], ["O", 0.9952, 0.1604, 0.7111], ["O", 0.0396, 0.2349, 0.9601], ["O", 0.0035, 0.6861, 0.7526], ["O", 0.513, 0.7012, 0.9546], ["O", 0.1277, 0.1976, 0.854], ["O", 0.7671, 0.1166, 0.5195], ["O", 0.2661, 0.4587, 0.9598], ["O", 0.3078, 0.3639, 0.6112], ["O", 0.6633, 0.2771, 0.5711], ["O", 0.8898, 0.3686, 0.5303], ["Ca", 0.1499, 0.5355, 0.608], ["O", 0.5813, 0.325, 0.4952], ["O", 0.7052, 0.1341, 0.7818], ["O", 0.9762, 0.0014, 0.8865], ["O", 0.0691, 0.9187, 0.7288], ["O", 0.6341, 0.1224, 0.4281], ["O", 0.3677, 0.8906, 0.5325], ["O", 0.7075, 0.5082, 0.9511], ["O", 0.6283, 0.9091, 0.5371], ["O", 0.3204, 0.3156, 0.8917], ["O", 0.0976, 0.3789, 0.6541], ["O", 0.2765, 0.7955, 0.7289], ["Nb", 0.9716, 0.5503, 0.5279], ["O", 0.8939, 0.9979, 0.6019], ["Ca", 0.12, 0.3675, 0.9163], ["O", 0.456, 0.0422, 0.8859], ["Nb", 0.2156, 0.2434, 0.6354], ["O", 0.3698, 0.1772, 0.8317], ["O", 0.8631, 0.766, 0.677], ["O", 0.482, 0.9577, 0.4565], ["O", 0.1396, 0.5377, 0.5364], ["O", 0.1428, 0.6101, 0.4245], ["Nb", 0.366, 0.9922, 0.8349], ["Ca", 0.9995, 0.0373, 0.9567], ["Ca", 0.1934, 0.1033, 0.7359], ["O", 0.1592, 0.4575, 0.8491], ["O", 0.0256, 0.1189, 0.5339], ["O", 0.0059, 0.8686, 0.8143], ["O", 0.6174, 0.4021, 0.6808], ["O", 0.8862, 0.4754, 0.6796], ["O", 0.5736, 0.2888, 0.8604], ["O", 0.0412, 0.1702, 0.6347], ["Ca", 0.3385, 0.9496, 0.5976], ["O", 0.2293, 0.7083, 0.8036], ["O", 0.3253, 0.7562, 0.6379], ["Nb", 0.7695, 0.5254, 0.8925], ["O", 0.2024, 0.0085, 0.9598], ["Nb", 0.9491, 0.2927, 0.6725], ["Nb", 0.2109, 0.7925, 0.6751], ["Nb", 0.2536, 0.313, 0.8253], ["O", 0.6339, 0.1145, 0.984], ["O", 0.8107, 0.9999, 0.7287], ["O", 0.4935, 0.2686, 0.9494], ["O", 0.227, 0.3064, 0.4617]]}, "definitions": "The barrier for holes is the channel's valence edge less the insulator's, and that for electrons is the insulator's conduction edge less the channel's. By our own rule, the glass's valence edge passes over one filled level for every 20 anions, which in oxides usually puts it 0.2 to 0.7 eV under the highest, and with nitrogen can put it further. Its conduction edge passes over up to as many empty levels that are spread over fewer than ten atoms.", "run_times": ["r²SCAN and HSE06 on the channel's crystal in our DFT code (8 atoms): 26 s on 16 vCPUs (Intel Xeon).", "melt, quench and vibrations of the glass with PET-MAD, 6 runs (99 atoms): 1,328 to 2,521 s each on 4 vCPUs (AMD EPYC, Intel Xeon).", "r²SCAN relaxation of the glass in our DFT code, 6 runs (99 atoms): 115 to 807 s each on 16 vCPUs (AMD EPYC, Intel Xeon).", "levels of the glass in our DFT code, once with HSE06 and twice with dielectric-dependent PBE0, 6 runs (99 atoms): 326 to 483 s each on 16 vCPUs (AMD EPYC, Intel Xeon).", "melt and quench of the insulator on the channel with PET-MAD, 10 runs (214 atoms): 561 to 1,472 s each on 16 vCPUs (AMD EPYC, Intel Xeon).", "r²SCAN relaxation of the stack in our DFT code, 10 runs (214 atoms): 113 to 290 s each on 16 vCPUs (AMD EPYC, Intel Xeon)."]}